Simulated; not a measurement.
{"material": "ZrO2 with Sr on 6.25% of the cation sites and compensating vacancies on 3.12% of the O sites, with the dopants filling adjacent cation planes in turn, normal to the polar phase's c axis, stress-free", "wanted": "its permittivity, stiffness and piezoelectric constants", "series": ["ZrO2 with 2 Sr on cation sites and 2 anion vacancies, in a cell of 32 formula units, stress-free: the dopants' arrangement changes"], "method": "Plane-wave PAW DFT in our DFT code, at 0 K, in a neutral periodic cell of 32 formula units, Zr30Sr2O62, with a smooth cutoff centred at 570 eV (510 in HSE06). Structures were searched with the learned potential PET-MAD, and relaxed on the forces of r²SCAN+rVV10. Vacancies and guest anions are on the lowest sites that a search of each stress-free phase found. The search for the tetragonal phase leans against forms in which Hf and Zr lose their eighth bond, so such a form can lie lower. The cell's edges are relaxed and its angles held, but for the monoclinic one. Values in r²SCAN, PBEsol, LDA and HSE06 are each relaxed again in that functional, on its own lattice. Gaps are between the last filled and the first empty level on four k-points that include Γ, after a search for lower electronic states. Optical permittivities and Born charges are by perturbation theory, on k-points that our DFT code refines. The ions' harmonic response, the stiffness and the Berry phases are by finite differences on the k-point (¼, ¼, ¼), and in HSE06 on those four points.", "definitions": "Permittivities are relative and at fixed strain, stiffnesses are at fixed field, and piezoelectric constants are the proper ones. All are those of one domain, with no part from moving walls, hopping defects or a change of phase. Axes 1, 2 and 3 are x, y and z, which lie along or near each cell's a, b and c. In the polar phase a is the long axis, and c points along the polarisation as counted from the fluorite structure. The tetragonal phase has a cell like the fluorite's, and its fourfold axis is that of its largest shift, which is usually a. d33f is along c, with the plane across it clamped. A mean is a third of the trace. The effective polar frequency is that at which one vibration with all the Born charges' strength would give the ions' part of the permittivity. The shifts are means along axis 3, for a field or a strain along it, and linearity is tested only there. Coordinations are Hoppe's effective ones.", "known_errors": ["Mean errors of r²SCAN+rVV10 against measurements at room temperature, with marks that were set beforehand: monoclinic and polar fluorites' static permittivity, 17% on 4 values (mark 25%); bulk yttria-stabilised zirconia's static permittivity, 21% on 4 values (mark 20%) and 44% on 1 change with doping, which misses; doped tetragonal and cubic films' static permittivity, 41% on 6 values (mark 25%), which misses; yttria-stabilised zirconia's optical permittivity, 9% on 1 value (mark 10%).", "For HfO2 and its alloys alone, the sizes were off by these amounts: static permittivity −31 to +145% (8 values).", "For ZrO2 and its alloys alone, the sizes were off by these amounts: static permittivity −11 to +27% (6 values); optical permittivity +9% (1 value).", "Laboratories differ by up to about half on these permittivities. Stiffnesses, piezoelectric constants, strained films and uncompensated vacancies weren't checked against measurements.", "Against denser k-meshes, in one or two doped cells, the semilocal permittivities, stiffnesses and e33 moved by 0.2% at most, and the shears' e by under 2%, but the one k-point splits tetragonal HfO2's two equal principal values by up to 6%.", "In 16 polar cells VASP, along our DFT code's patterns of shifts, differed on average by 2.9% in the ions' part of ε33, 3.7% in e33 and 0.6% in C33.", "In 3 doped hafnias, the standard deviation between two or three quasi-random arrangements was 0 to 2% in the monoclinic phase's mean static permittivity, 1 to 5% in the polar one's, 18 to 39% in the tetragonal one's and 7 to 43% in e33.", "In 5 doped zirconias, the standard deviation between two or three quasi-random arrangements was 0 to 1% in the monoclinic phase's mean static permittivity, 1 to 10% in the polar one's, 2 to 7% in the tetragonal one's and 3 to 32% in e33."], "doubts": ["Some of these results are doubtful; see the notes after them."], "phases": {"polar orthorhombic (Pca2₁)": {"mean_static_permittivity": {"r²SCAN+rVV10": 27.5, "r²SCAN": 28.0, "PBEsol": 28.9, "LDA": 27.7, "HSE06": 26.9}, "static_permittivity_11_22_33": {"r²SCAN+rVV10": [23.0, 26.8, 32.6], "r²SCAN": [23.5, 28.2, 32.5], "PBEsol": [24.3, 28.8, 33.6], "LDA": [22.9, 26.7, 33.5], "HSE06": [22.7, 27.3, 30.9]}, "mean_optical_permittivity": {"r²SCAN+rVV10": 4.92, "r²SCAN": 4.9, "PBEsol": 5.36, "LDA": 5.35, "HSE06": 4.56}, "e33_C_per_m2": {"r²SCAN+rVV10": -1.3, "r²SCAN": -0.96, "PBEsol": -1.05, "LDA": -1.22, "HSE06": -0.8}, "e31_C_per_m2": {"r²SCAN+rVV10": -0.78, "r²SCAN": -1.04, "PBEsol": -0.59, "LDA": 0.11, "HSE06": -1.1}, "e32_C_per_m2": {"r²SCAN+rVV10": -2.58, "r²SCAN": -2.26, "PBEsol": -2.28, "LDA": -2.33, "HSE06": -2.0}, "e15_C_per_m2": {"r²SCAN+rVV10": -0.1, "r²SCAN": -0.2, "PBEsol": -0.1, "LDA": 0.05, "HSE06": -0.24}, "e24_C_per_m2": {"r²SCAN+rVV10": 0.65, "r²SCAN": 0.65, "PBEsol": 0.71, "LDA": 0.75, "HSE06": 0.57}, "d33_pm_per_V": {"r²SCAN+rVV10": -1.6, "r²SCAN": -0.4, "PBEsol": -1.1, "LDA": -2.2, "HSE06": 0.0}, "d31_pm_per_V": {"r²SCAN+rVV10": 1.7, "r²SCAN": -0.4, "PBEsol": 1.9, "LDA": 5.1, "HSE06": -1.2}, "d32_pm_per_V": {"r²SCAN+rVV10": -8.4, "r²SCAN": -6.6, "PBEsol": -7.6, "LDA": -8.5, "HSE06": -5.3}, "d15_pm_per_V": {"r²SCAN+rVV10": -0.9, "r²SCAN": -2.8, "PBEsol": -1.1, "LDA": 1.3, "HSE06": -3.8}, "d24_pm_per_V": {"r²SCAN+rVV10": 8.7, "r²SCAN": 8.9, "PBEsol": 10.2, "LDA": 10.3, "HSE06": 7.6}, "d33f_pm_per_V": {"r²SCAN+rVV10": -3.71, "r²SCAN": -2.67, "PBEsol": -3.05, "LDA": -3.37, "HSE06": -2.12}, "C11_C22_C33_GPa": {"r²SCAN+rVV10": [349, 337, 359], "r²SCAN": [330, 345, 362], "PBEsol": [336, 336, 351], "LDA": [363, 357, 370], "HSE06": [327, 365, 375]}, "C23_C13_C12_GPa": {"r²SCAN+rVV10": [117, 116, 144], "r²SCAN": [121, 107, 132], "PBEsol": [121, 115, 143], "LDA": [131, 134, 165], "HSE06": [126, 103, 130]}, "C44_C55_C66_GPa": {"r²SCAN+rVV10": [75, 68, 96], "r²SCAN": [72, 63, 92], "PBEsol": [69, 63, 92], "LDA": [73, 69, 97], "HSE06": [74, 62, 92]}, "Hill_bulk_and_shear_moduli_GPa": {"r²SCAN+rVV10": [199, 90], "r²SCAN": [195, 88], "PBEsol": [197, 85], "LDA": [216, 90], "HSE06": [198, 90]}, "gap_eV": {"r²SCAN+rVV10": 4.04, "r²SCAN": 4.06, "PBEsol": 3.57, "LDA": 3.55, "HSE06": 5.19}, "lattice_constants_A": {"r²SCAN+rVV10": [5.275, 5.086, 5.133], "r²SCAN": [5.289, 5.099, 5.147], "PBEsol": [5.259, 5.076, 5.121], "LDA": [5.213, 5.042, 5.081], "HSE06": [5.271, 5.085, 5.132]}, "what_explains_them_in_r²SCAN+rVV10": {"volume_per_cation_site_A3": 34.42, "density_g_per_cm3": 5.885, "by_element": {"Sr": {"coordination": 6.5, "bond_A": 2.46, "bader_charge_e": 1.59, "mean_born_charge_e": 2.61, "shift_against_O_pm_per_MV_per_cm": 1.37, "shift_against_O_pm_per_percent_of_strain": -1.77}, "Zr": {"coordination": 6.5, "bond_A": 2.139, "bader_charge_e": 2.68, "mean_born_charge_e": 5.34, "shift_against_O_pm_per_MV_per_cm": 1.26, "shift_against_O_pm_per_percent_of_strain": -1.0}, "O": {"coordination": 3.3, "bond_A": 2.143, "bader_charge_e": -1.35, "mean_born_charge_e": -2.67}}, "largest_shear_stress_that_the_held_shape_leaves_GPa": 0.9, "anions'_mean_polar_shift_A": 0.244, "vacancies'_and_guest_anions'_sites": [{"what": "anion vacancy", "bonded_sites": ["Sr", "Zr", "Zr"], "nearest_dopant_A": 2.0, "nearest_vacancy_A": 2.7}, {"what": "anion vacancy", "bonded_sites": ["Sr", "Sr", "Zr"], "nearest_dopant_A": 2.0, "nearest_vacancy_A": 2.7}], "effective_polar_frequency_per_cm": 281, "ions'_part_of_the_permittivity_33": {"linear": 27.8, "between fields of ±1 MV/cm": 27.8}, "with_the_ions_clamped": {"e33_C_per_m2": 0.53, "C33_GPa": 402}, "ions'_part_of_e33_C_per_m2": {"linear": -1.83, "between strains of ±0.5%": -1.84}}}, "tetragonal (P4₂/nmc)": {"mean_static_permittivity": {"r²SCAN+rVV10": 31.5, "r²SCAN": 32.9, "PBEsol": 32.9, "LDA": 30.4, "HSE06": 31.9}, "static_permittivity's_principal_values": {"r²SCAN+rVV10": [27.5, 31.9, 35.0], "r²SCAN": [28.5, 33.7, 36.5], "PBEsol": [29.7, 33.4, 35.7], "LDA": [27.8, 30.3, 33.2], "HSE06": [27.8, 32.0, 35.8]}, "mean_optical_permittivity": {"r²SCAN+rVV10": 4.95, "r²SCAN": 4.93, "PBEsol": 5.4, "LDA": 5.39, "HSE06": 4.59}, "Hill_bulk_and_shear_moduli_GPa": {"r²SCAN+rVV10": [200, 79]}, "gap_eV": {"r²SCAN+rVV10": 4.19, "r²SCAN": 4.21, "PBEsol": 3.7, "LDA": 3.68, "HSE06": 5.37}, "lattice_constants_A": {"r²SCAN+rVV10": [5.176, 5.13, 5.148], "r²SCAN": [5.194, 5.141, 5.159], "PBEsol": [5.16, 5.117, 5.136], "LDA": [5.11, 5.078, 5.096], "HSE06": [5.176, 5.125, 5.143]}, "share_of_Hf_and_Zr_with_eight_bonds_of_those_that_vacancies_allow": {"r²SCAN+rVV10": 0.4, "r²SCAN": 0.4, "PBEsol": 0.4, "LDA": 0.49, "HSE06": 0.4}, "what_explains_them_in_r²SCAN+rVV10": {"volume_per_cation_site_A3": 34.17, "density_g_per_cm3": 5.928, "by_element": {"Sr": {"coordination": 7.5, "bond_A": 2.508, "bader_charge_e": 1.61, "mean_born_charge_e": 2.6, "shift_against_O_pm_per_MV_per_cm": 0.88}, "Zr": {"coordination": 6.6, "bond_A": 2.146, "bader_charge_e": 2.69, "mean_born_charge_e": 5.4, "shift_against_O_pm_per_MV_per_cm": 1.09}, "O": {"coordination": 3.3, "bond_A": 2.151, "bader_charge_e": -1.35, "mean_born_charge_e": -2.7}}, "largest_shear_stress_that_the_held_shape_leaves_GPa": 0.7, "anions'_mean_tetragonal_shift_along_a_b_c_A": [0.14, 0.01, 0.02], "vacancies'_and_guest_anions'_sites": [{"what": "anion vacancy", "bonded_sites": ["Sr", "Zr", "Zr", "Zr"], "nearest_dopant_A": 2.1, "nearest_vacancy_A": 5.7}, {"what": "anion vacancy", "bonded_sites": ["Zr", "Zr", "Zr", "Zr"], "nearest_dopant_A": 4.2, "nearest_vacancy_A": 5.7}], "effective_polar_frequency_per_cm": 261, "ions'_part_of_the_permittivity_33": {"linear": 27.4, "between fields of ±1 MV/cm": 27.5}}}, "monoclinic (P2₁/c)": {"mean_static_permittivity": {"r²SCAN+rVV10": 19.4, "r²SCAN": 19.9, "PBEsol": 20.4, "LDA": 19.1, "HSE06": 19.2}, "static_permittivity's_principal_values": {"r²SCAN+rVV10": [16.7, 20.0, 21.5], "r²SCAN": [17.3, 20.5, 22.0], "PBEsol": [17.6, 20.9, 22.6], "LDA": [16.4, 19.6, 21.3], "HSE06": [16.9, 19.6, 21.0]}, "mean_optical_permittivity": {"r²SCAN+rVV10": 4.75, "r²SCAN": 4.73, "PBEsol": 5.16, "LDA": 5.15, "HSE06": 4.4}, "Hill_bulk_and_shear_moduli_GPa": {"r²SCAN+rVV10": [176, 84]}, "gap_eV": {"r²SCAN+rVV10": 4.17, "r²SCAN": 4.18, "PBEsol": 3.65, "LDA": 3.65, "HSE06": 5.31}, "lattice_constants_A": {"r²SCAN+rVV10": [5.313, 5.177, 5.232], "r²SCAN": [5.339, 5.197, 5.236], "PBEsol": [5.308, 5.174, 5.22], "LDA": [5.256, 5.132, 5.185], "HSE06": [5.327, 5.19, 5.215]}, "what_explains_them_in_r²SCAN+rVV10": {"angles_deg": [90.0, 90.0, 99.9], "volume_per_cation_site_A3": 35.45, "density_g_per_cm3": 5.715, "by_element": {"Sr": {"coordination": 4.9, "bond_A": 2.37, "bader_charge_e": 1.57, "mean_born_charge_e": 2.72, "shift_against_O_pm_per_MV_per_cm": 0.73}, "Zr": {"coordination": 6.7, "bond_A": 2.142, "bader_charge_e": 2.68, "mean_born_charge_e": 5.24, "shift_against_O_pm_per_MV_per_cm": 0.57}, "O": {"coordination": 3.4, "bond_A": 2.147, "bader_charge_e": -1.35, "mean_born_charge_e": -2.62}}, "largest_shear_stress_that_the_held_shape_leaves_GPa": 0.6, "vacancies'_and_guest_anions'_sites": [{"what": "anion vacancy", "bonded_sites": ["Sr", "Sr", "Zr"], "nearest_dopant_A": 2.1, "nearest_vacancy_A": 2.6}, {"what": "anion vacancy", "bonded_sites": ["Sr", "Sr", "Zr"], "nearest_dopant_A": 2.1, "nearest_vacancy_A": 2.6}], "effective_polar_frequency_per_cm": 339, "ions'_part_of_the_permittivity_33": {"linear": 15.2, "between fields of ±1 MV/cm": 15.2}}}}, "changes": {"from": "ZrO2 with Sr on 6.25% of the cation sites and compensating vacancies on 3.12% of the O sites, stress-free", "the polar phase's mean static permittivity": {"r²SCAN+rVV10": 2.0, "r²SCAN": 1.4, "PBEsol": 2.1, "LDA": 2.5, "HSE06": 0.9, "methods_agree_on_the_sign": "yes"}, "the polar phase's e33, in C/m²": {"r²SCAN+rVV10": 0.29, "r²SCAN": 0.41, "PBEsol": 0.4, "LDA": 0.51, "HSE06": 0.49, "methods_agree_on_the_sign": "yes"}, "the polar phase's d33 with its plane clamped, in pm/V": {"r²SCAN+rVV10": 1.01, "r²SCAN": 1.39, "PBEsol": 1.37, "LDA": 1.67, "HSE06": 1.57, "methods_agree_on_the_sign": "yes"}, "the tetragonal phase's mean static permittivity": {"r²SCAN+rVV10": -18.3, "r²SCAN": -38.0, "PBEsol": -19.2, "LDA": -7.8, "HSE06": -51.1, "methods_agree_on_the_sign": "yes"}, "the monoclinic phase's mean static permittivity": {"r²SCAN+rVV10": -1.4, "r²SCAN": -1.1, "PBEsol": -0.9, "LDA": -0.6, "HSE06": -1.0, "methods_agree_on_the_sign": "yes"}}, "r²SCAN+rVV10_structure_of_the_polar_phase": {"cell_A": [[10.55, 0.0, 0.0], [0.0, 10.171, 0.0], [0.0, 0.0, 10.265]], "fractional_positions": {"Sr": "0.9956 0.0101 0.0033; 0.2523 0.2412 0.0013", "Zr": "0.9788 0.9927 0.4989; 0.0125 0.7596 0.7518; 0.0131 0.7564 0.2438; 0.9884 0.4879 0.9985; 0.9819 0.4940 0.4991; 0.0132 0.2610 0.7443; 0.0084 0.2681 0.2563; 0.7664 0.9891 0.7476; 0.7632 0.9906 0.2504; 0.7436 0.7568 0.0003; 0.7331 0.7597 0.4987; 0.7656 0.4919 0.7499; 0.7620 0.4944 0.2490; 0.7313 0.2602 0.9997; 0.7282 0.2577 0.4996; 0.5052 0.9893 0.9851; 0.4815 0.9920 0.4996; 0.5158 0.7547 0.7477; 0.5130 0.7595 0.2460; 0.4876 0.4953 0.0013; 0.4823 0.4949 0.5003; 0.5134 0.2607 0.7565; 0.5093 0.2608 0.2558; 0.2619 0.9860 0.7481; 0.2580 0.9777 0.2570; 0.2363 0.7559 0.9912; 0.2313 0.7536 0.5021; 0.2644 0.4902 0.7559; 0.2622 0.4925 0.2478; 0.2406 0.2656 0.5135", "O": "0.8651 0.8530 0.8690; 0.8809 0.8556 0.6235; 0.8643 0.8570 0.3769; 0.8768 0.8465 0.1315; 0.9307 0.5897 0.8187; 0.8152 0.5913 0.5675; 0.9328 0.5874 0.3185; 0.8155 0.5834 0.0695; 0.8623 0.3535 0.8738; 0.8824 0.3577 0.6198; 0.8584 0.3582 0.3735; 0.8878 0.3480 0.1213; 0.9136 0.1030 0.7993; 0.8108 0.0894 0.5626; 0.9295 0.0929 0.3178; 0.7983 0.1003 0.0834; 0.6223 0.8859 0.8681; 0.6314 0.8940 0.6191; 0.6094 0.8939 0.3696; 0.6378 0.8928 0.1193; 0.6804 0.6540 0.8205; 0.5673 0.6572 0.5720; 0.6804 0.6608 0.3193; 0.5690 0.6622 0.0726; 0.6177 0.3942 0.8758; 0.6314 0.3908 0.6274; 0.6113 0.3957 0.3765; 0.6372 0.3886 0.1268; 0.6615 0.1441 0.8390; 0.5620 0.1565 0.5794; 0.6682 0.1543 0.3280; 0.5339 0.1607 0.0785; 0.3746 0.8580 0.8758; 0.3836 0.8576 0.6243; 0.3646 0.8502 0.3764; 0.3887 0.8959 0.1236; 0.4274 0.6007 0.8293; 0.3172 0.5925 0.5782; 0.4319 0.5954 0.3271; 0.3226 0.6046 0.0823; 0.3777 0.3695 0.8703; 0.3824 0.3562 0.6264; 0.3590 0.3592 0.3783; 0.3935 0.3761 0.1354; 0.4112 0.1021 0.8398; 0.3142 0.0906 0.5725; 0.4041 0.1027 0.3283; 0.1268 0.8840 0.8658; 0.1299 0.8924 0.6193; 0.1135 0.8968 0.3725; 0.1481 0.8742 0.1278; 0.1780 0.6518 0.8240; 0.0644 0.6570 0.5729; 0.1778 0.6537 0.3294; 0.0647 0.6574 0.0675; 0.1123 0.3908 0.8713; 0.1347 0.3960 0.6256; 0.1167 0.3780 0.3801; 0.1232 0.4013 0.1323; 0.1611 0.1434 0.8062; 0.0684 0.1636 0.5471; 0.1553 0.1393 0.1984"}}, "notes_on_the_results": {"doubts": ["The methods disagree widely on the polar phase's e33, in C/m²: from -1.3 to -0.8.", "In every method the tetragonal cell has distorted with the cell's own period, and only 40 to 49% of the Hf and Zr that could have eight bonds keep them. That can halve its permittivity."]}, "run_times": ["one phase's search with PET-MAD, and its r²SCAN+rVV10 relaxations in our DFT code, 6 runs (94 atoms): 585 to 4,577 s each on 8 vCPUs (AMD EPYC, Intel Xeon).", "r²SCAN+rVV10 relaxations and responses to fields and strains, for 3 phases, in our DFT code (94 atoms): 3,734 s on 16 vCPUs (Intel Xeon 6975P-C).", "the phases relaxed again in r²SCAN, in our DFT code, with steps from PET-MAD (94 atoms): 319 s on 8 vCPUs (Intel Xeon).", "r²SCAN relaxations and responses to fields and strains, for 3 phases, in our DFT code (94 atoms): 3,554 s on 8 vCPUs (Intel Xeon).", "the phases relaxed again in PBEsol, in our DFT code, with steps from PET-MAD (94 atoms): 239 s on 8 vCPUs (Intel Xeon).", "PBEsol relaxations and responses to fields and strains, for 3 phases, in our DFT code (94 atoms): 2,393 s on 8 vCPUs (Intel Xeon).", "the phases relaxed again in LDA, in our DFT code, with steps from PET-MAD (94 atoms): 128 s on 8 vCPUs (Intel Xeon).", "LDA relaxations and responses to fields and strains, for 3 phases, in our DFT code (94 atoms): 4,755 s on 8 vCPUs (Intel Xeon).", "HSE06 relaxations and responses to fields and strains, for 3 phases, in our DFT code (94 atoms): 17,498 s on 16 vCPUs (Intel Xeon 6975P-C)."]}